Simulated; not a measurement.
{"series": "CCF*, on the clean faces of conductors", "what_changes": "the face", "about": "These values are gathered from the members' own records, and the series may have further members that aren't given here. A pair of members is compared in the methods that have both. The methods disagree on it if two put it in opposite orders, each by more than any stated margin, and it's otherwise too close to tell if one is within that margin. Signs are counted likewise. A percentage is null where the mean size is within the margin. Agreement between methods doesn't show that they're right.", "quantities": [{"quantity": "the energy of 2 CH4(g) + HF(g) → CCF* + 4.5 H2(g), in eV", "methods_and_checks": ["Plane-wave PAW DFT. rev-vdW-DF2 made the structures and vibrations, from starts that learned potentials proposed, and r²SCAN+rVV10, optB88-vdW and RPBE are single points on those structures. optB88-vdW is close kin to rev-vdW-DF2, so their agreement shows little, and RPBE has no dispersion, so it binds large fragments too weakly. A star marks what is adsorbed. Each fragment is alone in its cell on a clean face, where a film that grows is crowded and rough. Energies are electronic, with no zero-point energy unless they say so. Against 9 binding energies of H, O and small molecules on Ru, Rh and Ir, derived from measurements, the mean absolute error was 0.33 eV (29% of the mean size) in rev-vdW-DF2, 0.49 (43%) in r²SCAN+rVV10, 0.33 (29%) in optB88-vdW and 0.29 (25%) in RPBE. In rev-vdW-DF2, all of them were too strong. RPBE's error is mostly that of NH₃ and two alkanes, which it binds too weakly or not at all. In rev-vdW-DF2, 7 differences between them of over 0.2 eV (0.61 on average) were 25% off, and 100% had the right sign. So rev-vdW-DF2 missed our pass mark (0.2 eV and 25%, with differences under 50% off and 85% right in sign). Trends between faces are barely tested. No measured case had a halogen, a precursor or a large ligand, or was on Mo or a compound."], "members": [{"member": "Ir(100)", "rev-vdW-DF2": 2.6, "r²SCAN+rVV10": 2.78, "optB88-vdW": 2.66, "RPBE": 3.41}, {"member": "Ir(111)", "rev-vdW-DF2": 3.47, "r²SCAN+rVV10": 3.65, "optB88-vdW": 3.53, "RPBE": 4.25}], "agreement": {"margin": 0.05, "all methods but RPBE": {"on_each_member's_sign": {"agree": 2, "disagree": 0}, "on_each_pair's_order": {"agree": 1, "disagree": 0}}, "all methods": {"on_each_member's_sign": {"agree": 2, "disagree": 0}, "on_each_pair's_order": {"agree": 1, "disagree": 0}}, "r²SCAN+rVV10 against rev-vdW-DF2": {"on_each_member's_sign": {"agree": 2, "disagree": 0}, "on_each_pair's_order": {"agree": 1, "disagree": 0}, "mean_difference": 0.18, "mean_absolute_difference_as_percent_of_the_mean_size": 5.9, "mean_absolute_difference_in_changes_between_members_as_percent_of_their_mean_size": 0.0}, "optB88-vdW against rev-vdW-DF2": {"on_each_member's_sign": {"agree": 2, "disagree": 0}, "on_each_pair's_order": {"agree": 1, "disagree": 0}, "mean_difference": 0.06, "mean_absolute_difference_as_percent_of_the_mean_size": 2.0, "mean_absolute_difference_in_changes_between_members_as_percent_of_their_mean_size": 0.0}, "RPBE against rev-vdW-DF2": {"on_each_member's_sign": {"agree": 2, "disagree": 0}, "on_each_pair's_order": {"agree": 1, "disagree": 0}, "mean_difference": 0.795, "mean_absolute_difference_as_percent_of_the_mean_size": 26.2, "mean_absolute_difference_in_changes_between_members_as_percent_of_their_mean_size": 3.4}}}]}